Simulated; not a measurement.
{"formula": "AlH2P3O10·2H2O", "space_group": "P2/c", "property": "electric field gradients and quadrupole couplings", "method": {"name": "r²SCAN+rVV10", "program": "dft", "known_error": "In our tests on 74 crystals, 83 quadrupole couplings of various elements lay typically 10% from the measured ones, and within 25% four times in five, though small ones can be far off."}, "notes": ["The gradients are for atoms at rest. Vzz is the tensor's principal value of largest size. A coupling is the size of eQVzz/h, for the isotope's tabulated quadrupole moment Q (Stone, IAEA, INDC(NDS)-0833, 2021). A site's number counts its element's sites in the structure's order.", "Our tests had no ²H. Where water or a CH₃, NH₃ or NH₄ group turns, a measured coupling is an average, and can be far smaller.", "The remaining notes are on the crystal's structure and ground state.", "A real form can lie above another if it is made at high pressure or temperature. DFT can also misrank two forms, as r²SCAN puts rutile above anatase, and hcp Co above bcc.", "The gap in r²SCAN+rVV10 is typically 20 to 30% too narrow, by our tests."], "caution": "Some of these results are doubtful; see the notes after them.", "structure": {"cell": {"a": 7.781, "b": 4.854, "c": 11.622, "beta": 96.88}, "sites": [["Al", "2a", 0, 0, 0], ["H", "4g", 0.2995, 0.0876, 0.3762], ["H", "4g", 0.4946, 0.3707, 0.1339], ["H", "4g", 0.4755, 0.0565, 0.8627], ["P", "2e", 0, 0.759, 0.25], ["P", "4g", 0.2244, 0.4949, 0.0968], ["O", "4g", 0.0711, 0.0807, 0.8548], ["O", "4g", 0.1487, 0.4381, 0.718], ["O", "4g", 0.1429, 0.3091, 0.5062], ["O", "4g", 0.1917, 0.1953, 0.0723], ["O", "4g", 0.4206, 0.4493, 0.623], ["O", "4g", 0.4107, 0.1131, 0.3481]], "relaxed_in": "r²SCAN+rVV10", "starting_structure": "a measured one from the Crystallography Open Database"}, "values": {"sites": {"Al": {"Vzz_1e21_V_per_m2": 0.57, "asymmetry": 0.26, "Vzz_axis": "at 67° to its shortest bond (to O)", "isotope": "27Al", "quadrupole_coupling_size_MHz": 2.02, "highest_NQR_line_MHz": 0.597}, "H1": {"Vzz_1e21_V_per_m2": 3.96, "asymmetry": 0.13, "isotope": "2H", "quadrupole_coupling_size_MHz": 0.273, "highest_NQR_line_MHz": 0.214}, "H2": {"Vzz_1e21_V_per_m2": 1.62, "asymmetry": 0.24, "isotope": "2H", "quadrupole_coupling_size_MHz": 0.112, "highest_NQR_line_MHz": 0.09}, "H3": {"Vzz_1e21_V_per_m2": 3.96, "asymmetry": 0.12, "isotope": "2H", "quadrupole_coupling_size_MHz": 0.273, "highest_NQR_line_MHz": 0.214}, "P1": {"Vzz_1e21_V_per_m2": -5.87, "asymmetry": 0.46}, "P2": {"Vzz_1e21_V_per_m2": 6.01, "asymmetry": 0.4}, "O1": {"Vzz_1e21_V_per_m2": 9.59, "asymmetry": 0.27, "isotope": "17O", "quadrupole_coupling_size_MHz": 5.94, "highest_NQR_line_MHz": 1.76}, "O2": {"Vzz_1e21_V_per_m2": 13.5, "asymmetry": 0.33, "isotope": "17O", "quadrupole_coupling_size_MHz": 8.34, "highest_NQR_line_MHz": 2.45}, "O3": {"Vzz_1e21_V_per_m2": 9.74, "asymmetry": 0.32, "isotope": "17O", "quadrupole_coupling_size_MHz": 6.03, "highest_NQR_line_MHz": 1.77}, "O4": {"Vzz_1e21_V_per_m2": 9.38, "asymmetry": 0.19, "isotope": "17O", "quadrupole_coupling_size_MHz": 5.81, "highest_NQR_line_MHz": 1.73}, "O5": {"Vzz_1e21_V_per_m2": 10.8, "asymmetry": 0.81, "isotope": "17O", "quadrupole_coupling_size_MHz": 6.67, "highest_NQR_line_MHz": 1.82}, "O6": {"Vzz_1e21_V_per_m2": -15.1, "asymmetry": 0.68, "isotope": "17O", "quadrupole_coupling_size_MHz": 9.38, "highest_NQR_line_MHz": 2.61}}}, "ground_state": {"method": "r²SCAN+rVV10", "program": "dft", "energy_above_hull_meV_per_atom": 9, "magnetic_order": "none"}, "notes_on_the_results": {"notes": ["By Löwdin's projections, Al's p orbital along the axis of Vzz holds 0.41 electrons, and the two across it 0.41 each on average. These counts move charge from anions to cations, so they compare only between sites with like neighbours, and to about 0.03 electron. In our tests an imbalance of under 0.2 electron followed the gradient poorly.", "Where the asymmetry is near 1, Vzz's sign and axis say little.", "The remaining notes are on the crystal's structure and ground state.", "The crystal lies 9 meV per atom above another structure of this formula, one built by analogy with a form of ScH₆P₃O₁₂, in space group R3c."]}, "run_times": {"this_property": ["r²SCAN+rVV10 single point with electric field gradients (44 atoms, 96 k-points): 17 s on 16 vCPUs (AMD EPYC).", "r²SCAN+rVV10 single point (44 atoms, 96 k-points): 24 s on 16 vCPUs (AMD EPYC).", "Together these used 11 vCPU-minutes."]}}